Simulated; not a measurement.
{"formula": "BaAuSeF", "space_group": "Cmme", "property": "Seebeck coefficient against doping and temperature", "of": {"carriers": "holes"}, "method": {"name": "Boltzmann equation at a constant relaxation time, on HSE06's bands with spin–orbit coupling, as our own script fitted them to its levels and r²SCAN's", "program": "The DFT code and BoltzTraP2 26.3.1", "known_error": "In our only tests with gaps over 1 eV in r²SCAN, on three oxides and TiCoSb, whose gaps reach 2.2 eV, it fell short of all 14 measured coefficients, typically by a third. Our checks add no k-points between the lines that a note describes, so a value can occasionally be off by several times what they show, above all where many bands cross near an edge, as in a supercell."}, "notes": ["Each mass is that of one parabolic band with as many holes and the same conductivity or Seebeck coefficient.", "While one sign of carrier conducts, the coefficient depends on how the relaxation time changes with energy, and not on its length. The second set of values has scattering in proportion to the density of states, which in doped crystals missed measurements by more, nearly always falling short, and sometimes had the wrong sign.", "The highest power factor is sought among the dopings of 10¹⁷ to 10²¹ per cm³ that give the coefficient the carriers' own sign, and leave the Fermi level within 0.5 eV of the gap.", "Doping only moves the Fermi level in the static crystal's bands, which is crude at 10²¹ per cm³. Phonon drag and polarons are left out, and whether the crystal can be so doped or so heated isn't calculated.", "The remaining notes are on the crystal's structure and ground state.", "In our tests on compounds of Rh, Ir, Pd, Pt or Au with oxygen or a halogen, the gap in r²SCAN was typically 30 to 50% narrower than HSE06's, which may itself be too wide.", "With spin–orbit coupling a gap in r²SCAN is usually too narrow, so it needn't be nearer the real one than the gap without."], "caution": "Some of these results are doubtful; see the notes after them.", "values": {"net_doping_per_cm3": [1e+18, 1e+19, 1e+20, 1e+21], "seebeck_coefficient_microvolt_per_K": {"300 K": [463, 265, 81, 32], "600 K": [525, 327, 133, 55], "900 K": [566, 368, 176, 76]}, "seebeck_coefficient_with_scattering_by_density_of_states_microvolt_per_K": {"300 K": [448, 252, 69, -60], "600 K": [507, 309, 113, -52], "900 K": [539, 340, 142, -34]}, "seebeck_coefficient_by_axis_microvolt_per_K": {"a": {"300 K": [464, 267, 82, 44], "600 K": [527, 329, 136, 69], "900 K": [571, 373, 182, 91]}, "b": {"300 K": [462, 264, 79, 13], "600 K": [523, 325, 131, 30], "900 K": [561, 363, 169, 51]}, "c": {"300 K": [null, null, null, null], "600 K": [null, null, null, null], "900 K": [null, null, null, null]}}, "conductivity_over_relaxation_time_1e18_per_ohm_m_s": {"300 K": [0.067, 0.66, 6.1, 27], "600 K": [0.061, 0.6, 5.6, 27], "900 K": [0.054, 0.53, 4.9, 26]}, "conductivity_over_relaxation_time_by_axis_1e18_per_ohm_m_s": {"a": {"300 K": [0.1, 1.0, 9.5, 50], "600 K": [0.095, 0.94, 8.8, 49], "900 K": [0.085, 0.84, 7.9, 47]}, "b": {"300 K": [0.097, 0.96, 8.7, 32], "600 K": [0.087, 0.86, 7.9, 31], "900 K": [0.076, 0.75, 6.9, 30]}, "c": {"300 K": [null, null, null, null], "600 K": [null, null, null, null], "900 K": [null, null, null, null]}}, "fermi_level_below_the_valence_band_top_eV": {"300 K": [-0.08, -0.02, 0.09, 0.45], "600 K": [-0.21, -0.09, 0.07, 0.42], "900 K": [-0.35, -0.17, 0.04, 0.39]}, "conductivity_mass_in_electron_masses": {"300 K": [0.42, 0.42, 0.46, 1.0], "600 K": [0.47, 0.47, 0.51, 1.0], "900 K": [0.53, 0.53, 0.57, 1.1]}, "seebeck_mass_in_electron_masses": {"300 K": [0.79, 0.77, 0.6, 1.1], "600 K": [0.64, 0.63, 0.56, 0.92], "900 K": [0.59, 0.58, 0.56, 0.88]}, "highest_power_factor_over_relaxation_time_1e10_W_per_m_K2_s": {"300 K": 5.9, "600 K": 11, "900 K": 15}, "doping_at_that_power_factor_per_cm3": {"300 K": 3e+19, "600 K": 6e+19, "900 K": 1e+20}, "seebeck_coefficient_at_that_power_factor_microvolt_per_K": {"300 K": 168, "600 K": 174, "900 K": 173}, "gap_of_these_bands_eV": 2.22}, "structure": {"cell": {"a": 6.34, "b": 6.42, "c": 9.298}, "sites": [["Ba", "4g", 0, 0.25, 0.3456], ["Au", "4c", 0, 0, 0], ["Se", "4g", 0, 0.25, 0.7991], ["F", "4b", 0.25, 0, 0.5]], "relaxed_in": "r²SCAN", "starting_structure": "a guess, made by putting other elements into another crystal's structure, and relaxing or resizing it with learned potentials"}, "ground_state": {"method": "r²SCAN", "program": "dft", "energy_above_hull_meV_per_atom": 0, "magnetic_order": "none"}, "notes_on_the_results": {"notes": ["The bands are r²SCAN's, corrected by a fit to HSE06's own levels at 48 k-points. Near the edges the fit misses a point that is left out of it by about 3 meV, on average.", "The bands have a gap of 2.22 eV, against a gap of 1.82 eV in r²SCAN with spin–orbit coupling.", "Within 0.3 eV of their top, the valence bands have maxima at the zone-boundary point k = (0, 0, 0.5) (one valley). Here k is in the reciprocal axes of the conventional cell. Valleys with a barrier of under 15 meV between them count as one. Where two bands cross, the interpolation can make the crossing look like a valley.", "The sums count the calculated bands' states within 1.2 eV of the band edges, with BoltzTraP2's limit on the Fermi function's argument (fd._FD_XMAX) set to 60. For the second set, our script finds the mean squared velocity at each energy in bins of 0.005 meV, on up to eight randomly shifted k-meshes.", "BoltzTraP2 interpolated the bands from 374 k-points that symmetry leaves distinct, and misses further points near the edges by about 1 meV. The crystal's lattice planes lie up to 9.3 Å apart, so each k-point near a band edge was put on a line of 12 across the zone, at right angles to those planes. As a check, the sums were repeated with lines of half as many, and with a Fourier series that is smoother from one line to the next, each time with other random shifts. That changes the given tables of Seebeck coefficients and conductivities by 2% or less, with a coefficient's size taken as at least 86 μV/K and at most 500. The values along an axis are null wherever it conducts under 2% as well as the best, since the fit's errors of a few meV can exceed the bands' own dispersion along it.", "The values without an axis are for grains of all orientations side by side. It can conduct under 5% as well along c as it does at best, so the coefficient there is of little use."]}, "run_times": {"this_property": ["r²SCAN+SOC single point with band energies, 3 runs (8 atoms, 48 k-points): from 13 s (bands at 42 k-points) to 22 s (bands at 96 k-points) on 16 vCPUs, summing to 50 s.", "r²SCAN+SOC single point with band energies, 3 runs (8 atoms, 48 k-points): from 26 s (bands at 4 k-points) to 28 s (bands at 7 k-points) on 4 vCPUs (Intel Xeon), summing to 82 s.", "Gaussian-process model of a hybrid's correction to the bands, 3 runs: 1 to 2 s each on 4 vCPUs (AMD EPYC), summing to 4 s.", "HSE06+SOC single point with band energies, 2 runs (8 atoms, 18 k-points, light settings): 69 s (bands at 22 k-points) and 69 s (bands at 18 k-points) on 16 vCPUs.", "r²SCAN+SOC single point with band energies, 2 runs (8 atoms, 48 k-points, bands at 105 k-points): 15 to 60 s each on 16 vCPUs (Intel Xeon).", "BoltzTraP2, band interpolation and Boltzmann transport, 3 runs (8 atoms, 5 bands): from 9 s (241 irreducible k-points) to 11 s (374 irreducible k-points) on 4 vCPUs (AMD EPYC), summing to 29 s.", "BoltzTraP2, band interpolation and search for valleys (8 atoms, 5 bands, 170 irreducible k-points): 3 s on 4 vCPUs (AMD EPYC).", "Together these used 78 vCPU-minutes."]}}